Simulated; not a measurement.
{"formula": "Zn", "space_group": "P6_3/mmc", "property": "the optical frequencies, with the atoms that move in each", "method": {"name": "lattice dynamics at Γ, starting from the crystal as relaxed in PBE", "program": "our DFT code", "run_in": "PBE", "as_run": ["Our DFT code calculated the vibrations at Γ by perturbation theory in PBE, for the relaxed crystal."], "in_general": "The harmonic frequencies at the zone centre of the primitive cell are calculated in the ground state's own method and magnetic order, for a metal or an insulator. They leave out the longitudinal shift, anharmonicity and the rest of the zone, so they can't show that a crystal is stable. Against 15 or more crystals' measurements, r²SCAN's and HSE06's highest frequency was typically 2 or 3% off, more if soft. Our DFT code gives the force constants, or VASP the forces on displaced atoms, from which our own scripts take them. The scripts impose the crystal's symmetry and the acoustic sum rule, and find the modes."}, "notes": ["Our DFT code calculated the vibrations at Γ by perturbation theory in PBE, for the relaxed crystal."], "values": {"lowest_optical_vibration_at_Γ_in_cm⁻¹": 65, "highest_vibration_at_Γ_without_the_longitudinal_shift_in_cm⁻¹": 132}, "structure": {"cell": {"a": 2.65, "c": 5.005}, "sites": [["Zn", "2c", "1/3", "2/3", 0.25]], "relaxed_in": "PBE", "starting_structure": "a measured one from the Crystallography Open Database"}, "notes_on_the_results": {"notes": ["Optical vibrations at Γ in cm⁻¹: 65 (×2), 132.", "The root mean square of all the frequencies at Γ, with the three acoustic ones as zero, is 66 cm⁻¹."]}, "run_times": {"this_calculation": ["Our DFT code, PBE DFPT Γ-point phonons with their ground state (2 atoms, 8,125 k-points): 12 s on 16 vCPUs (AMD EPYC)."]}}